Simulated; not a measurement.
{"material": "amorphous SiO₂/largely crystalline HfO₂ with an oxide layer of 75% U and 25% B", "family": "dipole layers between amorphous silica and largely crystalline hafnia", "design": {"dopant": "U", "codopant": "B", "share": 25}, "added_cations_1e14_per_cm2": {"B": 1.81, "U": 5.44}, "method": "Learned potentials made this structure. NEP89 quenched the two films, and PET-MAD relaxed them, and then, with every mass set to 25 u, melted the middle of the stack at 5000 K, held it at 3200 K for 4.5 ps, cooled it to 1400 K in 9 ps and then to 100 K, and relaxed it. r²SCAN at 500 eV (PAW, Γ point, dipole correction) then relaxed it for up to 12 steps, towards 0.12 eV/Å. Atoms tagged 0 stayed where the potentials put them, and those tagged 2 moved as one body. The undoped stacks' and crystalline oxides' values were calculated beforehand in the DFT code, with the same PAW files. A threshold shift is the vacuum step of a blank, which is the same stack with a layer of HfO₂, less this stack's.", "check_against_measurements": "This method missed its check: for six elements, differences between mean shifts were 0.32 V off, where 0.25 was allowed and predicting no change gives 0.44. That supports a large change's direction, and not its size. The other quantities are unchecked. No measured shift was compared for B. No measured shift was compared for U.", "limits": "There is no silicon channel, gate metal or fixed charge, and the layer was put at the interface by hand. The potentials have no explicit long-range electrostatics. PET-MAD's energies favour large dipoles more than r²SCAN's do, so it probably exaggerates differences between layers. The slab's free faces can set its gap. The melt's height is fixed by an assumed volume for each oxide, which the added thickness mostly repeats.", "note": "This is one small glass. Its step scatters from glass to glass by 0.6 to 1.2 V, depending on the layer, so only the mean of many is a prediction. A state's shares are as the DFT code divides it among the atoms, and another division would give other shares.", "zero_of_the_shifts": "The blank only adds HfO₂ to HfO₂, which should shift nothing, yet its vacuum step lies 0.26 ± 0.05 V from that of the stack with no layer, for an unknown cause. So the zero of these shifts is unsure by about that much, and those from the blank were mostly more negative than the measured ones.", "threshold_shift_of_all_cells_V": {"mean": -0.336, "standard_error": 0.064, "cells": 117, "mean_from_the_stack_with_no_layer": -0.076}, "left_out_of_the_mean_because": "the gap was under 0.2 eV", "r2SCAN": {"vacuum_step_hafnia_less_silica_eV": -2.376, "slab_gap_eV": 0.051, "highest_filled_state_shares": {"Si": 0.05, "O": 0.94, "Hf": 0.0, "U": 0.01, "B": 0.0}, "lowest_empty_state_shares": {"Si": 0.0, "O": 0.1, "Hf": 0.01, "U": 0.9, "B": 0.0}, "threshold_shift_V": 0.85, "largest_force_left_eV_per_angstrom": 0.105, "dopants": {"B": {"effective_coordination_number": 2.99, "oxygen_bond_angstrom": 1.363, "share_of_its_oxygens_on_Si": 0.67, "share_of_its_oxygens_on_Hf": 0.17}, "U": {"effective_coordination_number": 3.96, "oxygen_bond_angstrom": 1.963, "share_of_its_oxygens_on_Si": 0.08, "share_of_its_oxygens_on_Hf": 0.62}}, "Si_O_Si_bridges": 44, "oxygens_on_one_Si": 8, "O_O_bonds": 0}, "structure_from_the_learned_potentials": {"cell_angstrom": [10.5, 10.5, 30.0], "elements": "Si Si O O Si O Si O Si Si O O O O O O Si O O Si O O Si O O O O O Si O O O O Si O O Si Si O O Si O Si Si O O Si Si O O O O O O Si O O O O O O O Si O O Si O Si Si O O Si O O O Hf Hf O Hf Hf O Hf Hf O O O O O O Hf O O O O O O O O O Hf Hf O O O Hf Hf O O O Hf O O O O Hf O Hf O O Hf Hf O Hf Hf Hf Hf O O O O O Hf O Hf O O O O O Hf O O O Hf O O U U O O O O O O U O O O O U O B O O O B O O U O O O U", "tags": "10101111000111100010000110110000000110011110001110101001110001100001000111221222111212212211122122212112111212222121112212112121112222112121112211111111111111111111111111111", "positions_angstrom": [[1.92, 5.278, 13.164], [3.743, 7.962, 6.122], [8.532, 5.344, 11.652], [6.683, 7.696, 8.017], [10.052, 5.004, 10.987], [10.141, 6.21, 9.907], [7.752, 9.126, 11.121], [2.698, 5.614, 9.18], [7.82, 4.75, 7.175], [2.595, 2.684, 7.451], [5.491, 1.182, 6.288], [0.765, 7.593, 19.259], [6.066, 5.296, 12.503], [2.386, 2.631, 11.34], [5.671, 7.42, 15.371], [7.615, 5.301, 8.693], [2.109, 6.927, 8.431], [10.08, 1.79, 8.288], [6.32, 6.676, 10.434], [6.416, 6.373, 8.901], [4.412, 10.348, 8.25], [3.906, 3.559, 7.77], [4.159, 0.345, 6.714], [1.873, 2.615, 17.369], [8.62, 3.906, 15.135], [9.396, 4.462, 7.012], [9.56, 6.256, 16.568], [4.553, 0.986, 10.663], [6.806, 7.455, 6.405], [1.114, 6.364, 7.299], [6.284, 1.548, 8.785], [2.072, 2.208, 8.888], [2.573, 7.153, 5.27], [4.028, 4.717, 8.891], [5.128, 5.672, 8.238], [0.033, 1.118, 10.635], [10.137, 7.763, 9.453], [6.64, 1.864, 7.219], [7.368, 5.939, 6.15], [3.379, 5.279, 12.435], [2.877, 10.46, 14.138], [0.627, 4.957, 12.214], [9.638, 0.922, 11.95], [9.496, 8.738, 6.477], [3.752, 9.564, 5.822], [1.523, 3.654, 6.778], [3.701, 1.875, 11.76], [0.528, 2.256, 9.569], [4.673, 4.325, 10.321], [0.493, 5.216, 5.082], [10.352, 3.664, 10.105], [6.892, 3.44, 6.942], [2.096, 4.378, 14.542], [9.544, 8.254, 8.038], [1.056, 6.641, 5.707], [9.113, 8.556, 10.415], [6.489, 9.696, 10.182], [1.27, 7.978, 9.37], [3.296, 7.754, 7.686], [2.926, 1.389, 6.561], [8.011, 1.134, 6.822], [9.016, 2.303, 12.599], [4.701, 4.493, 11.941], [10.473, 7.84, 5.525], [5.292, 7.533, 5.789], [9.605, 1.288, 6.794], [10.063, 10.273, 6.412], [5.437, 0.336, 9.497], [0.107, 3.94, 6.074], [7.954, 8.522, 5.935], [10.096, 2.412, 5.685], [7.173, 6.273, 11.756], [5.821, 9.452, 21.257], [1.042, 0.563, 19.457], [1.903, 4.141, 23.101], [8.622, 0.64, 24.483], [9.765, 4.347, 20.779], [4.621, 7.646, 22.908], [3.376, 0.642, 24.492], [6.037, 2.392, 23.382], [9.804, 2.707, 17.381], [4.696, 0.67, 20.692], [1.974, 9.243, 19.03], [9.873, 4.144, 22.897], [8.594, 9.377, 21.114], [9.872, 0.643, 22.901], [4.672, 2.395, 24.859], [7.886, 9.291, 17.59], [4.622, 0.646, 22.905], [0.789, 5.892, 23.383], [7.428, 7.862, 12.198], [8.696, 0.6, 19.249], [3.349, 9.41, 20.515], [9.871, 7.643, 22.898], [1.902, 7.644, 23.103], [3.066, 9.549, 17.454], [9.92, 2.395, 24.857], [7.48, 9.393, 24.907], [7.479, 5.888, 24.912], [2.935, 4.19, 16.347], [6.037, 9.392, 23.385], [3.301, 5.946, 20.906], [5.651, 2.387, 21.251], [2.229, 2.392, 24.918], [4.649, 4.194, 20.715], [9.96, 0.442, 20.804], [4.102, 10.459, 15.198], [2.23, 9.393, 24.917], [0.051, 2.415, 21.146], [3.374, 7.642, 24.494], [7.151, 0.642, 23.091], [4.622, 4.15, 22.907], [1.902, 0.642, 23.104], [5.933, 7.699, 19.383], [0.789, 2.392, 23.386], [4.164, 5.603, 16.679], [7.125, 5.95, 19.579], [5.8, 5.942, 21.284], [9.921, 9.388, 24.857], [8.626, 7.638, 24.484], [9.779, 7.637, 20.786], [7.478, 2.39, 24.906], [4.461, 7.657, 20.73], [1.969, 5.901, 19.381], [0.788, 9.391, 23.386], [4.074, 7.613, 16.758], [7.152, 4.142, 23.092], [0.179, 0.305, 13.04], [3.275, 4.178, 19.066], [0.097, 9.896, 17.397], [7.148, 7.64, 23.099], [3.374, 4.142, 24.494], [9.92, 5.889, 24.854], [8.625, 4.139, 24.482], [8.508, 5.888, 21.159], [1.563, 0.613, 14.908], [4.671, 5.893, 24.869], [4.792, 2.966, 12.484], [2.228, 5.893, 24.914], [7.275, 9.34, 19.587], [8.339, 8.846, 15.079], [0.606, 9.301, 21.244], [4.673, 9.395, 24.863], [6.034, 5.89, 23.39], [3.652, 1.136, 18.951], [4.4, 2.345, 16.604], [7.825, 2.427, 14.326], [9.095, 0.412, 17.081], [2.628, 7.642, 15.506], [8.469, 7.602, 19.305], [2.48, 8.996, 13.583], [3.398, 0.802, 12.921], [6.731, 1.129, 13.851], [7.488, 1.348, 16.496], [2.073, 2.451, 19.291], [1.51, 5.311, 17.269], [8.704, 4.627, 18.973], [0.588, 5.877, 21.184], [9.723, 1.147, 15.028], [7.494, 7.616, 16.121], [5.958, 4.379, 19.311], [2.246, 7.815, 14.217], [5.943, 0.358, 19.077], [3.017, 2.432, 21.017], [1.619, 6.827, 13.536], [0.338, 0.696, 14.324], [7.015, 6.287, 17.362], [3.308, 7.372, 18.774], [4.826, 0.522, 17.047], [5.51, 9.223, 17.033], [0.658, 4.229, 19.3], [8.344, 10.447, 11.846], [9.906, 4.551, 17.178]]}, "structure_after_r2SCAN": {"cell_angstrom": [10.5, 10.5, 30.0], "elements": "Si Si O O Si O Si O Si Si O O O O O O Si O O Si O O Si O O O O O Si O O O O Si O O Si Si O O Si O Si Si O O Si Si O O O O O O Si O O O O O O O Si O O Si O Si Si O O Si O O O Hf Hf O Hf Hf O Hf Hf O O O O O O Hf O O O O O O O O O Hf Hf O O O Hf Hf O O O Hf O O O O Hf O Hf O O Hf Hf O Hf Hf Hf Hf O O O O O Hf O Hf O O O O O Hf O O O Hf O O U U O O O O O O U O O O O U O B O O O B O O U O O O U", "tags": "10101111000111100010000110110000000110011110001110101001110001100001000111221222111212212211122122212112111212222121112212112121112222112121112211111111111111111111111111111", "positions_angstrom": [[1.912, 5.373, 13.103], [3.743, 7.962, 6.122], [8.552, 5.394, 11.625], [6.683, 7.696, 8.017], [10.053, 5.028, 10.94], [10.147, 6.192, 9.834], [7.726, 9.106, 11.057], [2.701, 5.613, 9.186], [7.82, 4.75, 7.175], [2.595, 2.684, 7.451], [5.491, 1.182, 6.288], [0.193, 7.811, 19.2], [6.098, 5.315, 12.507], [2.663, 2.92, 11.309], [5.181, 7.623, 15.263], [7.615, 5.301, 8.693], [2.109, 6.927, 8.431], [10.08, 1.79, 8.288], [6.336, 6.703, 10.431], [6.416, 6.373, 8.901], [4.412, 10.348, 8.25], [3.906, 3.559, 7.77], [4.159, 0.345, 6.714], [1.191, 2.827, 17.335], [8.041, 3.934, 14.956], [9.396, 4.462, 7.012], [8.926, 6.282, 16.483], [4.622, 0.988, 10.705], [6.806, 7.455, 6.405], [1.114, 6.364, 7.299], [6.284, 1.548, 8.785], [2.072, 2.208, 8.888], [2.573, 7.153, 5.27], [4.028, 4.717, 8.891], [5.128, 5.672, 8.238], [0.083, 1.206, 10.682], [10.143, 7.753, 9.436], [6.64, 1.864, 7.219], [7.368, 5.939, 6.15], [3.438, 5.307, 12.526], [2.547, 10.703, 14.072], [0.642, 5.003, 12.153], [9.517, 1.007, 11.867], [9.496, 8.738, 6.477], [3.752, 9.564, 5.822], [1.523, 3.654, 6.778], [3.8, 1.947, 11.746], [0.519, 2.284, 9.528], [4.732, 4.369, 10.328], [0.493, 5.216, 5.082], [10.353, 3.68, 10.077], [6.892, 3.44, 6.942], [1.93, 4.545, 14.533], [9.544, 8.254, 8.038], [1.056, 6.641, 5.707], [9.094, 8.492, 10.415], [6.449, 9.641, 10.129], [1.274, 7.979, 9.378], [3.296, 7.754, 7.686], [2.926, 1.389, 6.561], [8.011, 1.134, 6.822], [8.774, 2.363, 12.466], [4.718, 4.515, 11.942], [10.473, 7.84, 5.525], [5.292, 7.533, 5.789], [9.605, 1.288, 6.794], [10.063, 10.273, 6.412], [5.442, 0.324, 9.484], [0.107, 3.94, 6.074], [7.954, 8.522, 5.935], [10.096, 2.412, 5.685], [7.188, 6.301, 11.745], [5.236, 9.674, 21.189], [0.413, 0.731, 19.339], [1.31, 4.338, 23.033], [8.03, 0.837, 24.415], [9.157, 4.549, 20.703], [4.028, 7.843, 22.839], [2.783, 0.839, 24.424], [5.444, 2.589, 23.314], [9.12, 2.802, 17.45], [4.088, 0.874, 20.655], [1.427, 9.442, 18.958], [9.281, 4.341, 22.828], [7.998, 9.573, 21.102], [9.28, 0.84, 22.832], [4.079, 2.593, 24.791], [7.362, 9.386, 17.543], [4.029, 0.843, 22.836], [0.197, 6.089, 23.314], [7.412, 7.892, 12.208], [8.113, 0.703, 19.137], [2.758, 9.598, 20.467], [9.278, 7.84, 22.829], [1.309, 7.841, 23.034], [2.589, 9.749, 17.396], [9.327, 2.592, 24.788], [6.887, 9.59, 24.838], [6.886, 6.085, 24.843], [2.515, 4.345, 16.408], [5.444, 9.589, 23.316], [2.707, 6.116, 20.812], [5.076, 2.578, 21.178], [1.636, 2.59, 24.85], [4.068, 4.386, 20.633], [9.349, 0.627, 20.715], [3.738, 10.72, 15.195], [1.638, 9.59, 24.849], [-0.512, 2.601, 21.042], [2.782, 7.84, 24.426], [6.559, 0.839, 23.023], [4.029, 4.347, 22.839], [1.309, 0.84, 23.036], [5.33, 7.901, 19.337], [0.196, 2.589, 23.318], [3.702, 5.784, 16.773], [6.542, 6.153, 19.492], [5.21, 6.132, 21.208], [9.328, 9.586, 24.789], [8.033, 7.836, 24.415], [9.207, 7.836, 20.736], [6.886, 2.587, 24.837], [3.868, 7.836, 20.672], [1.364, 6.104, 19.287], [0.195, 9.589, 23.317], [3.623, 7.775, 16.755], [6.559, 4.339, 23.024], [-0.082, 0.429, 13.084], [2.666, 4.323, 18.987], [-0.439, 10.057, 17.181], [6.556, 7.837, 23.031], [2.782, 4.339, 24.425], [9.328, 6.087, 24.786], [8.032, 4.337, 24.413], [7.905, 6.067, 21.095], [1.292, 0.946, 14.86], [4.079, 6.09, 24.8], [4.976, 2.984, 12.535], [1.636, 6.09, 24.845], [6.71, 9.541, 19.556], [7.897, 9.206, 15.138], [0.018, 9.512, 21.169], [4.081, 9.592, 24.795], [5.442, 6.087, 23.322], [3.01, 1.29, 18.896], [3.831, 2.56, 16.627], [7.354, 2.501, 14.005], [8.529, 0.509, 16.875], [2.218, 7.806, 15.464], [7.88, 7.815, 19.296], [2.139, 9.227, 13.586], [3.247, 0.933, 12.87], [6.627, 0.994, 13.504], [6.932, 1.391, 16.243], [1.428, 2.62, 19.252], [0.932, 5.479, 17.188], [8.14, 4.858, 18.86], [-0.006, 6.064, 21.098], [9.396, 1.39, 14.996], [6.973, 7.872, 16.038], [5.365, 4.578, 19.225], [2.005, 7.986, 14.131], [5.341, 0.57, 19.014], [2.446, 2.593, 20.954], [1.64, 6.96, 13.337], [0.033, 0.936, 14.326], [6.389, 6.624, 17.317], [2.709, 7.584, 18.721], [4.282, 0.699, 17.074], [5.032, 9.373, 16.997], [0.056, 4.418, 19.222], [8.297, 10.486, 11.66], [9.378, 4.602, 17.088]]}, "run_times": ["melt and quench of 2 cells with the learned potential PET-MAD, 64 runs (173 atoms): 2,401 to 6,276 s each on 4 vCPUs (AMD EPYC, Intel Xeon).", "r²SCAN relaxation, 126 runs (173 atoms): 574 to 7,458 s each on 16 vCPUs (AMD EPYC, Intel Xeon).", "HSE06 single point, 4 runs (173 atoms): 693 to 2,666 s each on 16 vCPUs (AMD EPYC, Intel Xeon)."]}